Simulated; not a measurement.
{"formula": "Mg9Si5", "space_group": "P6_3/m", "property": "orbital make-up of the electronic states", "method": {"name": "r²SCAN, with Löwdin's projections of the states", "program": "our DFT code", "known_error": "In our tests on 61 crystals, our DFT code and VASP agreed within 0.05 eV on a centre and 1 point on a share nine times in ten, but another choice of orbitals often changes a share by 10 to 60% of itself, and typically moves a centre by 0.1 eV, or by 0.3 for an early metal's d and 0.7 for a metal's p."}, "notes": ["Our DFT code projects the states on free atoms' orbitals, made orthogonal by Löwdin's method, and our own script averages over energy, so counts and shares are approximate.", "A shell's centre is the mean energy of the middle 80% of its filled states, over all its element's atoms, and its marks are the means around their 10% and 90% points. Its count includes its share of the bonds, so a formally empty shell has one too.", "Energies are from the valence-band top, and states are counted down to −17 eV. A shell may have gaps between its marks, so its centre is a mean and needn't be a level. Weight in a distant band can pull a mark far out, and the centre too.", "The shares of the highest filled and the lowest empty state are means over any states that are degenerate with them. Those within 0.3 eV can differ, since a flatter band nearby can outweigh that state."], "caution": "Some of these results are doubtful; see the notes after them.", "values": {"filled_shells": {"Si 3p": {"electrons_per_atom": 4.3, "centre_eV": -2.72, "lower_mark_eV": -5.2, "upper_mark_eV": -0.9}}, "shares_within_0.3_eV_of_the_valence_band_top_percent": {"Si 3p": 92, "the rest": 8}, "shares_within_0.3_eV_of_the_conduction_band_bottom_percent": {"Si 3p": 11, "the rest": 89}, "shares_of_the_highest_filled_state_percent": {"Si 3p": 96, "the rest": 4}, "shares_of_the_lowest_empty_state_percent": {"Si 3p": 4, "the rest": 96}}, "structure": {"cell": {"a": 7.141, "c": 12.287}, "sites": [["Mg", "6h", 0.3459, 0.0719, 0.25], ["Mg", "12i", 0.0843, 0.679, 0.0831], ["Si", "2c", "1/3", "2/3", 0.25], ["Si", "4e", 0, 0, 0.1007], ["Si", "4f", "1/3", "2/3", 0.5871]], "relaxed_in": "r²SCAN", "starting_structure": "a calculated one from the Materials Project"}, "ground_state": {"method": "r²SCAN", "program": "our DFT code", "energy_above_hull_meV_per_atom": 70, "magnetic_order": "none"}, "notes_on_the_results": {"notes": ["The rest of the states lies in shells that aren't named, such as most elements' outer s, or in no orbital, as between the atoms. At the conduction-band bottom it is so large that the named shells are a poor description. Most metals' empty p shells aren't projected on, so their neighbours' counts and shares take in part of that weight.", "The remaining notes are on the crystal's structure and ground state.", "Learned potentials relaxed some other structures of this formula and put them higher, and DFT didn't calculate them, so one may still be lower.", "In r²SCAN, a gap as narrow as this crystal's is often half the real one, or less."]}, "run_times": {"this_property": ["Our DFT code, r²SCAN single point with density of states (28 atoms, 75 k-points, 405-point k-mesh for the density of states): 20 s on 16 vCPUs (AMD EPYC)."]}}